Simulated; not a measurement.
{"series": "The ions of Mo(iPrCp)Hₙ, in the gas", "what_changes": "the number of H ligands, n", "about": "These values are gathered from the members' own records, and the series may have further members that aren't given here. A pair of members is compared in the methods that have both. The methods disagree on it if two put it in opposite orders, each by more than any stated margin, and it's otherwise too close to tell if one is within that margin. Signs are counted likewise. A percentage is null where the mean size is within the margin. Agreement between methods doesn't show that they're right.", "quantities": [{"quantity": "the vertical ionisation energy, in eV", "methods_and_checks": ["Single points in PySCF, in a triple-zeta basis with diffuse functions (quadruple zeta for CCSD(T)), on ωB97X-D3(BJ) structures, with a shared spin–orbit shift and, unless the value is vertical, zero-point energy. A member may never have been made. The check that follows covers only the members that are marked as within it. On 24 measured vertical ionisation energies of transition metals' compounds (d⁰ and d¹⁰ halides and oxides, metallocenes and two carbonyls), ωB97M-V is off by a mean of 0.22 eV (2.3%), which passes the limit of 5% that was set beforehand, as do its trends."], "members": [{"member": "Mo(iPrCp)", "note": "It's within the check.", "ωB97M-V": 5.91, "PBE0-D3(BJ)": 5.92, "r²SCAN-D4": 6.01, "B2GP-PLYP-D3(BJ)": 5.88}, {"member": "Mo(iPrCp)H", "note": "The quintet of Mo(iPrCp)H lies too close to its triplet to be sure of its spin.", "ωB97M-V": 6.41, "PBE0-D3(BJ)": 6.28, "r²SCAN-D4": 6.29, "B2GP-PLYP-D3(BJ)": 6.4}, {"member": "Mo(iPrCp)H2", "ωB97M-V": 7.57, "PBE0-D3(BJ)": 7.53, "r²SCAN-D4": 7.49, "B2GP-PLYP-D3(BJ)": 7.48}], "agreement": {"margin": 0.05, "all methods": {"on_each_member's_sign": {"agree": 3, "disagree": 0}, "on_each_pair's_order": {"agree": 3, "disagree": 0}}, "PBE0-D3(BJ) against ωB97M-V": {"on_each_member's_sign": {"agree": 3, "disagree": 0}, "on_each_pair's_order": {"agree": 3, "disagree": 0}, "mean_difference": -0.0533, "mean_absolute_difference_as_percent_of_the_mean_size": 0.9, "mean_absolute_difference_in_changes_between_members_as_percent_of_their_mean_size": 8.4}, "r²SCAN-D4 against ωB97M-V": {"on_each_member's_sign": {"agree": 3, "disagree": 0}, "on_each_pair's_order": {"agree": 3, "disagree": 0}, "mean_difference": -0.0333, "mean_absolute_difference_as_percent_of_the_mean_size": 1.5, "mean_absolute_difference_in_changes_between_members_as_percent_of_their_mean_size": 13.3}, "B2GP-PLYP-D3(BJ) against ωB97M-V": {"on_each_member's_sign": {"agree": 3, "disagree": 0}, "on_each_pair's_order": {"agree": 3, "disagree": 0}, "mean_difference": -0.0433, "mean_absolute_difference_as_percent_of_the_mean_size": 0.7, "mean_absolute_difference_in_changes_between_members_as_percent_of_their_mean_size": 4.8}}}, {"quantity": "the adiabatic ionisation energy, in eV", "methods_and_checks": ["Single points in PySCF, in a triple-zeta basis with diffuse functions (quadruple zeta for CCSD(T)), on ωB97X-D3(BJ) structures, with a shared spin–orbit shift and, unless the value is vertical, zero-point energy. A member may never have been made. Each ion has the lowest form that any start reached. Other isomers weren't searched for, and may lie lower. The check that follows covers only the members that are marked as within it. On 23 measured adiabatic ionisation energies of transition metals' compounds (small oxides, carbonyls, Cp compounds and three monofluorides), ωB97M-V is off by a mean of 0.22 eV (2.9%), which passes the limit of 5% that was set beforehand, as do its trends."], "members": [{"member": "Mo(iPrCp)", "note": "Mo(iPrCp)⁺ has 1 new Mo–C contact at a bonding distance (2.53 Å). So this value isn't comparable with an intact ion's.", "ωB97M-V": 5.44, "PBE0-D3(BJ)": 5.48, "r²SCAN-D4": 5.62, "B2GP-PLYP-D3(BJ)": 5.31}, {"member": "Mo(iPrCp)H", "note": "The quintet of Mo(iPrCp)H lies too close to its triplet to be sure of its spin. The doublet of Mo(iPrCp)H⁺ lies too close to its quartet to be sure of its spin.", "ωB97M-V": 6.06, "PBE0-D3(BJ)": 6.0, "r²SCAN-D4": 6.0, "B2GP-PLYP-D3(BJ)": 6.11}, {"member": "Mo(iPrCp)H2", "note": "Mo(iPrCp)H2⁺ has 1 new H–H contact at a bonding distance (0.92 Å). So this value isn't comparable with an intact ion's. ", "ωB97M-V": 6.33, "PBE0-D3(BJ)": 6.32, "r²SCAN-D4": 6.39, "B2GP-PLYP-D3(BJ)": 6.27}], "agreement": {"margin": 0.05, "all methods": {"on_each_member's_sign": {"agree": 3, "disagree": 0}, "on_each_pair's_order": {"agree": 3, "disagree": 0}}, "PBE0-D3(BJ) against ωB97M-V": {"on_each_member's_sign": {"agree": 3, "disagree": 0}, "on_each_pair's_order": {"agree": 3, "disagree": 0}, "mean_difference": -0.01, "mean_absolute_difference_as_percent_of_the_mean_size": 0.6, "mean_absolute_difference_in_changes_between_members_as_percent_of_their_mean_size": 11.2}, "r²SCAN-D4 against ωB97M-V": {"on_each_member's_sign": {"agree": 3, "disagree": 0}, "on_each_pair's_order": {"agree": 3, "disagree": 0}, "mean_difference": 0.06, "mean_absolute_difference_as_percent_of_the_mean_size": 1.7, "mean_absolute_difference_in_changes_between_members_as_percent_of_their_mean_size": 27.0}, "B2GP-PLYP-D3(BJ) against ωB97M-V": {"on_each_member's_sign": {"agree": 3, "disagree": 0}, "on_each_pair's_order": {"agree": 3, "disagree": 0}, "mean_difference": -0.0467, "mean_absolute_difference_as_percent_of_the_mean_size": 1.3, "mean_absolute_difference_in_changes_between_members_as_percent_of_their_mean_size": 20.2}}}, {"quantity": "the adiabatic electron affinity, in eV", "methods_and_checks": ["Single points in PySCF, in a triple-zeta basis with diffuse functions (quadruple zeta for CCSD(T)), on ωB97X-D3(BJ) structures, with a shared spin–orbit shift and, unless the value is vertical, zero-point energy. A member may never have been made. Each ion has the lowest form that any start reached. Other isomers weren't searched for, and may lie lower. The check that follows covers only the members that are marked as within it. On 36 measured adiabatic electron affinities of transition metals' compounds (mostly oxides and carbonyls, with only two halides), ωB97M-V is off by a mean of 0.20 eV (9.8%), which passes the limit of 12% that was set beforehand, as do its trends."], "members": [{"member": "Mo(iPrCp)", "note": "It's within the check.", "ωB97M-V": 0.97, "PBE0-D3(BJ)": 0.97, "r²SCAN-D4": 1.07, "B2GP-PLYP-D3(BJ)": 0.95}, {"member": "Mo(iPrCp)H", "note": "The methods disagree on the spin of Mo(iPrCp)H⁻: the doublet is lower in B2GP-PLYP-D3(BJ), by up to 0.04 eV. The relaxed Mo(iPrCp)H⁻ is taken as the sextet in every method. The quintet of Mo(iPrCp)H lies too close to its triplet to be sure of its spin.", "ωB97M-V": 0.83, "PBE0-D3(BJ)": 0.84, "r²SCAN-D4": 0.97, "B2GP-PLYP-D3(BJ)": 0.68}, {"member": "Mo(iPrCp)H2", "note": "The triplet of Mo(iPrCp)H2⁻ lies too close to its quintet to be sure of its spin.", "ωB97M-V": 1.1, "PBE0-D3(BJ)": 1.05, "r²SCAN-D4": 1.1, "B2GP-PLYP-D3(BJ)": 1.02}], "agreement": {"margin": 0.05, "all methods": {"on_each_member's_sign": {"agree": 3, "disagree": 0}, "on_each_pair's_order": {"agree": 2, "disagree": 0, "too_close_to_tell": 1}}, "PBE0-D3(BJ) against ωB97M-V": {"on_each_member's_sign": {"agree": 3, "disagree": 0}, "on_each_pair's_order": {"agree": 3, "disagree": 0}, "mean_difference": -0.0133, "mean_absolute_difference_as_percent_of_the_mean_size": 2.1, "mean_absolute_difference_in_changes_between_members_as_percent_of_their_mean_size": 22.2}, "r²SCAN-D4 against ωB97M-V": {"on_each_member's_sign": {"agree": 3, "disagree": 0}, "on_each_pair's_order": {"agree": 2, "disagree": 0, "too_close_to_tell": 1}, "mean_difference": 0.08, "mean_absolute_difference_as_percent_of_the_mean_size": 8.3, "mean_absolute_difference_in_changes_between_members_as_percent_of_their_mean_size": 51.9}, "B2GP-PLYP-D3(BJ) against ωB97M-V": {"on_each_member's_sign": {"agree": 3, "disagree": 0}, "on_each_pair's_order": {"agree": 3, "disagree": 0}, "mean_difference": -0.0833, "mean_absolute_difference_as_percent_of_the_mean_size": 8.6, "mean_absolute_difference_in_changes_between_members_as_percent_of_their_mean_size": 48.1}}}, {"quantity": "the peak of the total cross section for ionisation by electrons, in Å²", "methods_and_checks": ["The binary-encounter-Bethe (BEB) model, on PySCF's Hartree–Fock orbitals with its threshold moved to DFT's ionisation energy, or on G₀W₀'s levels from ωB97X-D3(BJ). Both have core potentials beyond Ne. On 1 measured peak cross section of a transition metal's compound, BEB on Hartree–Fock's levels is off by 0.30 Å² (2.0%), but that is too few to judge."], "members": [{"member": "Mo(iPrCp)", "BEB on Hartree–Fock's levels": 24.1, "BEB on G₀W₀'s levels": 29.0}, {"member": "Mo(iPrCp)H", "note": "The quintet of Mo(iPrCp)H lies too close to its triplet to be sure of its spin.", "BEB on Hartree–Fock's levels": 24.2, "BEB on G₀W₀'s levels": 28.3}, {"member": "Mo(iPrCp)H2", "BEB on Hartree–Fock's levels": 23.8, "BEB on G₀W₀'s levels": 27.5}], "agreement": {"BEB on G₀W₀'s levels against BEB on Hartree–Fock's levels": {"on_each_member's_sign": {"agree": 3, "disagree": 0}, "on_each_pair's_order": {"agree": 2, "disagree": 1}, "mean_difference": 4.23, "mean_absolute_difference_as_percent_of_the_mean_size": 17.6, "mean_absolute_difference_in_changes_between_members_as_percent_of_their_mean_size": 300.0}}}, {"quantity": "the mean static electronic polarisability, in Å³", "methods_and_checks": ["ωB97M-V without its VV10 term, in PySCF, with all electrons in x2c-TZVPPall and diffuse functions. The polarisability is the electronic part alone, from the dipole in small static fields. The check that follows covers only the members that are marked as within it. On 16 measured polarisabilities (of hydrides, halides, three metallocenes and OsO4), ωB97M-V is off by a mean of 0.31 Å³ (3.6%), which passes the limit of 6% that was set beforehand, as do its trends."], "members": [{"member": "Mo(iPrCp)", "note": "It has no value, since the dipole didn't change linearly with the field."}, {"member": "Mo(iPrCp)H", "note": "The quintet of Mo(iPrCp)H lies too close to its triplet to be sure of its spin.", "ωB97M-V": 19.8}, {"member": "Mo(iPrCp)H2", "ωB97M-V": 19.7}]}]}